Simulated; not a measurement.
{"formula": "Li2MnSiO4", "space_group": "Pc", "property": "magnetic ground state among collinear orders", "method": {"name": "r²SCAN+U (U = 1.7 eV on Mn)", "program": "dft", "known_error": "On oxides and halides with a U in our tests, it told rightly whether a magnet has a net moment or is an antiferromagnet in 158 of 184, missed measured ordered moments by 0.3 μB on average, and gave an order to 10 of 11 that really have none. Its competing phases and elements may have used one too. Put on one zero, their energies agreed within 0.13 meV per atom in nine of ten, but about one magnetic run in fifty ended in another state."}, "notes": ["The moments are spins alone, and a site's is that within a sphere whose radius is about 0.4 of its atom's shortest bond.", "A label such as O1 counts that element's sites, in the structure's order.", "In our tests on oxides of divalent Mn or Ni, the gap in r²SCAN with a U was mostly too narrow, by up to 1.8 eV."], "caution": "Some of these results are doubtful; see the notes after them.", "values": {"magnetic_order": "antiferromagnetic", "kind_of_order_is_decided_in_this_method": true, "net_moment_μB_per_formula_unit": 0.0, "site_moments_μB": {"Mn": [4.06, -4.06], "O1": [0.04, -0.04], "O3": [0.03, -0.03], "O4": [0.03, -0.03]}, "list_of_orders": [{"order": "the ground state's order (spins opposed in half of the Mn–Mn pairs at 4.39 Å, half at 5.42 Å, all at 5.44 Å and all at 6.27 Å)", "energy_meV_per_magnetic_atom": -4.1}, {"order": "spins opposed in half of the Mn–Mn pairs at 4.39 Å, half at 5.42 Å, all at 5.44 Å and none at 6.27 Å", "energy_meV_per_magnetic_atom": -3.9}, {"order": "spins opposed in half of the Mn–Mn pairs at 4.39 Å, half at 5.42 Å, none at 5.44 Å and all at 6.27 Å", "energy_meV_per_magnetic_atom": -3.8}, {"order": "spins opposed in half of the Mn–Mn pairs at 4.39 Å, half at 5.42 Å, none at 5.44 Å and none at 6.27 Å", "energy_meV_per_magnetic_atom": -3.5}, {"order": "spins opposed in all of the Mn–Mn pairs at 4.39 Å, all at 5.42 Å, none at 5.44 Å and none at 6.27 Å", "energy_meV_per_magnetic_atom": -0.9}, {"order": "parallel spins", "energy_meV_per_magnetic_atom": 0}]}, "structure": {"cell": {"a": 4.995, "b": 5.44, "c": 8.005, "beta": 128.49}, "sites": [["Li", "2a", 0, 0.1521, 0], ["Li", "2a", 0.2518, 0.317, 0.7523], ["Mn", "2a", 0.7469, 0.3353, 0.2455], ["Si", "2a", 0.4947, 0.1694, 0.5008], ["O", "2a", 0.1732, 0.1722, 0.5067], ["O", "2a", 0.3752, 0.3209, 0.286], ["O", "2a", 0.5986, 0.1134, 0.9939], ["O", "2a", 0.8241, 0.3042, 0.717]], "relaxed_in": "r²SCAN+U (U = 1.7 eV on Mn)", "starting_structure": "a calculated one from the Materials Cloud three-dimensional crystals database, as copied in the data set Massive Atomic Diversity"}, "ground_state": {"method": "r²SCAN+U", "program": "dft", "energy_above_hull_meV_per_atom": 7}, "notes_on_the_results": {"notes": ["By their coarse meshes of k-points, the list's energies can be several meV off.", "The crystal lies 7 meV per atom above another structure of this formula, a measured one (COD 2236685) in space group Pmn2_1.", "Spins are opposed in half of the Mn–Mn pairs at 4.39 Å and in all at 4.99 Å. The spins form (110) layers 1.1 to 2.1 Å apart, two up and two down.", "This is the lowest state found from 12 collinear starts. The list's distances and energies, per Mn, are from rougher runs with fewer k-points, on the structure relaxed from parallel spins. With the full k-points, and relaxed only where that promised a gain, this state lies 4.1 meV per Mn below parallel spins. Relaxing this order promised next to no gain, so its structure is the one to which the parallel start relaxed. The list leaves out further states, from −1.0 up."]}}